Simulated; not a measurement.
{"formula": "BaSrNBr", "space_group": "R3m", "property": "relaxed structure and formation energy", "method": {"name": "r²SCAN+rVV10", "program": "dft"}, "notes": ["A learned potential took the relaxation's first steps, and DFT finished it. No distortion of lower symmetry was looked for, except any that an order of spins or orbitals brings, so the crystal may be unstable against one.", "The hull is built from a list of measured and predicted phases of these elements, in the same method. Most of those were relaxed by a learned potential and then loosely by DFT, which in a few left the potential's cell as it was.", "Our list of phases has no other structure of this formula, so none was compared.", "The gap in r²SCAN+rVV10 is typically 20 to 30% too narrow, by our tests."], "values": {"formation_energy_eV_per_atom": -1.531, "energy_above_hull_meV_per_atom": 0, "cohesive_energy_eV_per_atom": 4.14, "band_gap_eV": 2.05, "gap_is_direct": false, "least_direct_gap_eV": 2.08, "density_g_per_cm3": 5.09, "volume_Å3_per_atom": 26.02, "magnetic_order": "none", "dimensions_of_bonding": 3, "is_polar": true, "nearest_neighbours_Å": {"Sr–N": 2.66, "Ba–N": 2.72, "Sr–Br": 3.2}, "neighbours": {"Ba": "3 N at 2.72 Å and 3 Br at 3.45 Å [BaN₃Br₃ trigonal prism]", "Sr": "3 N at 2.66 Å and 3 Br at 3.20 Å [SrN₃Br₃ octahedron, angles 77 to 97°]", "N": "3 Sr at 2.66 Å and 3 Ba at 2.72 Å", "Br": "3 Sr at 3.20 Å and 3 Ba at 3.45 Å"}, "shortest_distances_of_other_pairs_Å": {"Ba–Sr": 3.63, "Ba–Ba": 3.97, "Sr–Sr": 3.97}, "lowest_mixture_of_other_formulas": [{"formula": "Ba2NBr", "space_group": "R-3m", "share_of_atoms": 0.5, "formation_energy_eV_per_atom": -1.494, "structure_is_from": "the Materials Project"}, {"formula": "Sr2NBr", "space_group": "R-3m", "share_of_atoms": 0.5, "formation_energy_eV_per_atom": -1.564, "structure_is_from": "the Materials Project"}], "energy_above_that_mixture_meV_per_atom": -2}, "structure": {"cell": {"a": 3.966, "c": 22.924}, "sites": [["Ba", "3a", 0, 0, 0], ["Sr", "3a", 0, 0, 0.2103], ["N", "3a", 0, 0, 0.6024], ["Br", "3a", 0, 0, 0.7793]], "relaxed_in": "r²SCAN+rVV10", "before_relaxation": {"source": "a calculated one from the Alexandria database", "space_group": "R3m", "cell": {"a": 4.036, "c": 23.242}, "sites": [["Ba", "3a", 0, 0, 0], ["Sr", "3a", 0, 0, 0.2112], ["N", "3a", 0, 0, 0.6027], ["Br", "3a", 0, 0, 0.7801]]}}, "notes_on_the_results": {"notes": ["Through its 3 N and 3 Br, Ba shares a face with 1 Sr, edges with 6 Ba and 3 Sr, and corners with 9 Sr. Through its 3 N and 3 Br, Sr shares a face with 1 Ba, edges with 3 Ba and 6 Sr, and corners with 9 Ba.", "The formation energy is relative to bcc Ba, fcc Sr (ferromagnetic in r²SCAN+rVV10, unlike the real metal; the moments lower that metal by about 8 meV per Sr atom), N₂ molecules and solid Br₂.", "No moments survive from a start with parallel spins.", "The band gap is indirect, from a point near k = (0.35, 0.29, 0.5) to the zone-boundary point k = (0, 0.5, 1). The least direct gap lies at the zone-boundary point k = (0, 0.5, 1). Here k is in the reciprocal axes of the conventional cell."], "on_the_method": {"known_error": "On compounds with a large volume per atom in our tests, it missed measured formation enthalpies by 0.06 eV per atom and volumes by 1.7% on average. Its competing phases and elements may have used any of our builds. Put on one zero, their energies agreed within 0.13 meV per atom in nine of ten, but about one magnetic run in fifty ended in another state."}}, "run_times": {"relaxation_and_ground_state": ["The learned potential PET-MAD, first guess at the structure, which DFT may not use (4 atoms): 8 s on 4 vCPUs (Intel Xeon).", "r²SCAN+rVV10 single point, 2 runs (4 atoms): 4 s (100 k-points, spin-polarised) and 5 s (400 k-points) on 4 vCPUs (AMD EPYC).", "r²SCAN+rVV10 relaxation (4 atoms, 100 k-points, 5 steps): 6 s on 4 vCPUs (AMD EPYC).", "r²SCAN+rVV10 single point with band energies, 3 runs (4 atoms, 100 k-points): from 3 s (bands at 19 k-points) to 6 s (bands at 81 k-points) on 4 vCPUs (AMD EPYC), summing to 13 s.", "Together these used 2.4 vCPU-minutes."]}}